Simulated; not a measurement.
{"subject": "Segregation of H as an interstitial to the coincidence interface of Si-terminated NiSi2(111) with Ta-terminated WC-type TaN(0001)", "series": ["Guests as interstitials at the coincidence interface of Si-terminated NiSi2(111) with Ta-terminated WC-type TaN(0001), in which the guest changes", "H as an interstitial at the interfaces of NiSi2 (fluorite), in which the other material or the faces that meet changes"], "method": "Plane-wave PAW r²SCAN, at a cutoff of 510 eV, with no spin–orbit coupling, zero-point energy or entropy. The periodic cell has 189 sites and one guest for every 0.88 nm² of the interface, 10.1 Å from its images. Its size is fixed, and its second interface, whose atoms are held, is 16.1 Å away across the NiSi2. The learned potential PET-MAD proposed forms at the interface from 66 starts. r²SCAN relaxed 6 of those forms, mostly the likeliest to be lowest. The perfect crystal, in a cell of 96 sites, was searched likewise. Throughout, the perfect crystal included, the guest is an added atom. It may prefer another sort of site, which isn't compared here. A guest beside a vacancy wasn't tried, and a large one may lie lower there. Nor was it tried on the sites of the TaN or inside that, where it may lie lower. Relaxations ran to 0.015 eV/Å, looser than the program's default, on 4 k-points with a Gaussian smearing of 0.25 eV. Each energy is a single point on 24 k-points, at a smearing of 0.15 eV, with a search for lower electronic states, extrapolated to no smearing. In those the program solves a few k-points and interpolates to the rest, which isn't its default, and the search's trials take a coarser mesh. The other cells' meshes are about as dense. The other methods are such single points on r²SCAN's lowest structures, scaled to their own volume of NiSi2: PBEsol (480 eV, lengths × 1.0007) and RPBE (480 eV, lengths × 1.0174). Neighbours are an element's atoms up to 1.25 times as far as its nearest. A segregation energy is a form's energy less that of the guest's lowest form in the perfect crystal, so a negative one means that the interface binds it. Whether the guest would dissolve or precipitate isn't tested.", "known_errors": "In our tests on 6 cases at interfaces, twice the area moved the lowest segregation energy by 0.04 eV on average (8% of the mean size, and at most 0.11 eV), and the change in the work of separation by 0.07 eV on average (8% of the mean size, and at most 0.18 eV). Harder searches on other potentials found a form over 0.05 eV lower, in the bulk or at the interface, in none of 20 random cases, and on the faces in 4 of 20. None of those tests had a compound wire or SiO2. An added guest in a conducting compound has many forms. ", "lab_check": "Too few measurements could be compared to pass or fail our segregation energies at interfaces. Against the only one, a loosely measured enthalpy at Al's interface with Al₂O₃, r²SCAN bound the guest too weakly, by 57% of the measured size.", "clean_interface": {"method": "r²SCAN", "surface_cells_of_wire_and_partner": [7, 12], "angle_between_their_shortest_lattice_vectors_deg": 10.9, "wire_strain_percent": 0, "partner_principal_strains_percent": [-1.0, -1.0], "wire_thickness_A": 16.1, "partner_thickness_A": 10.9, "wire_atoms_in_a_full_layer": 21, "wire_atoms_added_at_the_interface": 0, "wires_outer_layers": [{"atoms": 21, "spacing_from_the_partners_first_layer_A": 2.84}], "pairs_across_the_interface": {"Ni-N": {"shortest_A": 4.12}, "Ni-Ta": {"shortest_A": 3.01, "within_3.53_A": {"pairs_per_nm2": 13.7, "mean_A": 3.1}}, "Si-N": {"shortest_A": 3.57}, "Si-Ta": {"shortest_A": 2.47, "within_3.37_A": {"pairs_per_nm2": 30.7, "mean_A": 2.84}}}, "a_layer_of_the_wire": "It has 3 planes, over which its values are means. The outermost plane is 2.12 Å from the partner's first layer.", "work_of_separation_J_m2": 3.55, "work_of_adhesion_against_a_perfect_face_J_m2": 3.55, "work_of_parting_one_layer_within_the_wire_J_m2": 2.13, "found_by": "learned potentials' searches over translations and the number of the wire's formula units, with the lowest forms relaxed in r²SCAN. The orientation and termination were chosen, and the interface was kept sharp."}, "in_the_perfect_crystal": [{"form": "interstitial", "r²SCAN": {"nearest_site_of_the_clean_cell_A": 2.07, "guest_to_neighbours_A": {"Si": [1.76]}, "guest_Voronoi_volume_A3": 9.3, "largest_move_of_the_host_A": 0.31, "guest_Bader_charge_e": -0.56}}, {"form": "interstitial", "r²SCAN": {"nearest_site_of_the_clean_cell_A": 1.39, "guest_to_neighbours_A": {"Ni": [1.57], "Si": [1.64, 1.64]}, "guest_Voronoi_volume_A3": 9.8, "largest_move_of_the_host_A": 0.25, "guest_Bader_charge_e": -0.72, "above_the_lowest_eV": 0.21}}], "at_the_interface": [{"form": "interstitial, on the plane", "such_places_per_nm2": 3.41, "r²SCAN": {"nearest_site_of_the_clean_cell_A": 1.88, "guest_to_neighbours_A": {"Ta": [1.92, 1.94, 1.96], "Ni": [2.25], "N": [2.44], "Si": [2.47, 2.55, 2.9]}, "guest_Voronoi_volume_A3": 10.2, "largest_move_of_the_host_A": 0.2, "guest_Bader_charge_e": -0.52, "segregation_energy_eV": -1.95}}, {"form": "interstitial, 0.2 Å from the plane, towards the TaN", "such_places_per_nm2": 3.41, "r²SCAN": {"nearest_site_of_the_clean_cell_A": 1.86, "guest_to_neighbours_A": {"Ta": [1.9, 1.91, 1.94], "Si": [2.27, 2.53, 2.75]}, "guest_Voronoi_volume_A3": 10.0, "largest_move_of_the_host_A": 0.08, "guest_Bader_charge_e": -0.59, "segregation_energy_eV": -1.88}}, {"form": "interstitial, 0.3 Å from the plane, towards the TaN", "such_places_per_nm2": 3.41, "r²SCAN": {"nearest_site_of_the_clean_cell_A": 1.75, "guest_to_neighbours_A": {"Ta": [1.85, 1.89, 1.93], "Si": [2.06]}, "guest_Voronoi_volume_A3": 10.0, "largest_move_of_the_host_A": 0.19, "guest_Bader_charge_e": -0.62, "segregation_energy_eV": -1.68}}, {"form": "interstitial, 0.2 Å from the plane, towards the TaN", "such_places_per_nm2": 1.14, "r²SCAN": {"nearest_site_of_the_clean_cell_A": 1.75, "guest_to_neighbours_A": {"Ta": [1.9, 1.9, 1.9], "Ni": [1.94], "N": [2.4], "Si": [2.61, 2.61, 2.61]}, "guest_Voronoi_volume_A3": 9.1, "largest_move_of_the_host_A": 0.19, "guest_Bader_charge_e": -0.54, "segregation_energy_eV": -1.5}}, {"form": "interstitial, 0.4 Å from the plane, towards the TaN", "such_places_per_nm2": 3.41, "r²SCAN": {"nearest_site_of_the_clean_cell_A": 1.75, "guest_to_neighbours_A": {"Ta": [1.84, 1.85, 1.9], "Ni": [2.24], "Si": [2.32, 2.39]}, "guest_Voronoi_volume_A3": 9.2, "largest_move_of_the_host_A": 0.17, "guest_Bader_charge_e": -0.62, "segregation_energy_eV": -1.4}}, {"form": "interstitial, 0.1 Å from the plane, towards the TaN", "such_places_per_nm2": 3.41, "r²SCAN": {"nearest_site_of_the_clean_cell_A": 1.53, "guest_to_neighbours_A": {"Ta": [1.9, 1.94, 2.0], "Si": [2.09], "N": [2.43], "Ni": [2.6, 2.98]}, "guest_Voronoi_volume_A3": 10.4, "largest_move_of_the_host_A": 0.65, "guest_Bader_charge_e": -0.53, "segregation_energy_eV": -1.38}}], "lowest_form": {"segregation_energy_eV": {"r²SCAN": -1.95, "PBEsol": -1.67, "RPBE": -1.75}, "agreement": "The methods agree on the sign. In r²SCAN, PBEsol and RPBE the interface binds the guest. They span 0.28 eV, or 14% of the largest."}, "cohesion": {"method": "The cell is parted between its two materials by 13 Å of vacuum, with a dipole correction, and relaxed. The change in the work of separation is the guest's energy on the faces less that in its lowest form at the interface (Rice and Wang's measure), so a positive one strengthens it and a negative one embrittles it. This is ideal brittle parting, with no plasticity, and it matters only as far as the guest gathers there. r²SCAN relaxed 4 of the potential's forms on the faces. The two materials stay joined at the cell's second interface.", "lab_check": "This sort missed its lab check, of the sign of a guest's effect on adhesion. With the guest in the lowest form that counted on either face, r²SCAN (in some cases r²SCAN+rVV10) had the right sign in 12 of 13 cases where it lowers a measured adhesion, and in 6 of 11 where it raises one (3 of 11 before we found values on oxides' faces unsound, and stopped counting them). With the guest kept on the wire's face those were 9 of 13 and 9 of 11. Most of the measurements are loose, and a bare face can be far more reactive than a real one.", "doubts": ["Some of these results are doubtful; see the notes after them."], "with_the_guest_on_the_face_of_the_wire": {"form": "added, 1.5 Å beyond the outermost plane of the face of NiSi2", "r²SCAN": {"guest_to_neighbours_A": {"Si": [1.49]}, "largest_move_of_the_host_A": 0.06, "guest_Bader_charge_e": -0.65, "change_in_work_function_eV": 0.0, "segregation_energy_eV": -2.11}, "change_in_work_of_separation_eV_per_guest": {"r²SCAN": -0.16, "PBEsol": 0.02, "RPBE": -0.1}, "at_this_coverage": {"r²SCAN": {"J_m2": -0.03, "percent_of_the_clean_work": -0.8}}, "agreement": "In r²SCAN and RPBE it lowers the work of this parting, which isn't the easiest. In PBEsol the value is within 0.05 eV of zero. They span 0.18 eV, or 112% of the largest."}, "with_the_guest_on_the_face_of_the_other_material": {"form": "added, 1.1 Å beyond the outermost plane of the face of TaN", "r²SCAN": {"guest_to_neighbours_A": {"Ta": [1.99, 1.99, 1.99]}, "largest_move_of_the_host_A": 0.02, "guest_Bader_charge_e": -0.66, "change_in_work_function_eV": -0.02, "segregation_energy_eV": -3.17}, "change_in_work_of_separation_eV_per_guest": {"r²SCAN": -1.22, "PBEsol": -1.09, "RPBE": -1.08}, "at_this_coverage": {"r²SCAN": {"J_m2": -0.22, "percent_of_the_clean_work": -6.3}}, "agreement": "The methods agree on the sign. In r²SCAN, PBEsol and RPBE it lowers the work of separation of the interface. They span 0.14 eV, or 11% of the largest."}, "notes_on_the_results": {"doubts": ["In r²SCAN, on the faces, the cell without the guest is magnetic, which may be an artefact.", "The clean NiSi2 parts more easily within itself, so this isn't where the joint would break, and its own atoms may also gain by staying on the other face."]}}, "structure": {"about": "The lowest form at the interface, relaxed in r²SCAN, in Å, from the guest outwards. The interface is normal to z.", "cell": [[9.52, 3.298, 0.0], [-7.616, 6.596, 0.0], [0.0, 0.0, 26.968]], "atoms": "H 0.00 0.00 0.00; Ta -0.26 -1.61 1.02; Ta 1.62 0.50 0.95; Ta -1.25 1.14 0.98; Ni 1.04 -0.47 -1.94; N 0.02 0.01 2.44; Si 1.23 1.77 -1.22; Si -1.32 -1.82 -1.20; Si -0.88 0.52 -2.72; Si 1.00 -2.74 -1.18; Ni -0.87 2.69 -1.71; Si -2.75 1.41 -1.18; Ta -3.14 -1.06 0.81; Ta 0.60 3.31 0.92; Ta 2.58 -2.27 0.99; Si 3.08 -1.35 -1.26; Ni -2.85 -0.63 -2.23; N 1.90 2.18 2.35; N -1.89 -2.17 2.39; N -2.84 0.57 2.37; N -0.94 2.75 2.41; N 2.90 -0.57 2.38; N 0.96 -2.76 2.45; Si 2.92 0.53 -2.91; Ta 1.62 0.54 3.83; Ta -1.26 1.10 3.85; Ta -0.30 -1.65 3.85; Si 1.00 -0.65 -4.23; Ta 3.45 2.73 0.79; Ta -2.20 3.79 0.92; Ni -0.90 -4.01 -1.81; Ta -2.17 -3.82 0.95; Ta 0.57 -4.39 0.99; Ta 4.49 -0.05 0.81; Ta -4.16 1.65 0.95; Ni 3.02 2.69 -2.25; Si 1.01 3.79 -2.72; Si -2.75 -2.84 -2.90; Si -0.88 2.70 -4.16; Ta -3.16 -1.10 3.80; Ta 0.65 3.29 3.84; Ta 2.56 -2.21 3.84; Si -4.70 -1.69 -1.29; Ni -0.89 0.56 -5.09; N 0.02 0.01 5.28; Si -2.80 -0.60 -4.45; Ni 4.86 -0.51 -2.24; Si -4.65 0.58 -2.87; N -4.74 -1.66 2.28; N -3.78 3.27 2.42; N 0.94 4.93 2.43; Ni -4.57 2.75 -1.78; Si -0.80 -3.88 -4.19; Ta 3.51 2.73 3.79; Ta -4.11 1.63 3.83; Ta -2.20 3.84 3.84; Ta 4.47 -0.01 3.79; Ta -2.21 -3.85 3.83; Ni 1.02 -2.79 -5.16; Ni 2.89 0.48 -5.21; Si 2.94 2.71 -4.47; N -2.84 0.54 5.28; N -1.90 -2.20 5.27; N 0.97 -2.76 5.26; N 1.93 2.19 5.27; N 2.89 -0.55 5.26; N -0.93 2.74 5.29; Si -0.85 -1.66 -5.88; Si 1.00 1.60 -5.89; Si 4.86 -2.79 -2.70; N -5.73 1.07 2.38; N 5.74 -1.12 2.35; Ni 0.98 3.79 -5.08; Ni -2.73 -2.81 -5.19; Si 4.82 -0.57 -4.46; Si -6.36 1.35 -1.25; Si -2.80 1.64 -5.90; Si 2.92 -1.73 -5.88; Si 6.58 -1.64 -1.20; Ta -0.30 -1.65 6.69; Si -4.74 2.79 -4.17; Ta 1.62 0.55 6.72; Ta -1.25 1.10 6.76; Ni -4.70 0.58 -5.18; N -3.78 3.28 5.27; N -4.74 -1.66 5.26; N 0.96 4.93 5.27; Si -0.90 0.55 -7.42; Ta 2.57 -2.21 6.69; Ta -3.16 -1.11 6.73; Ta 0.65 3.29 6.75; Ni 4.87 -2.81 -5.07; Si -4.69 -1.67 -5.88; N -5.69 1.07 5.26; N 5.72 -1.11 5.27; Si 1.01 -2.78 -7.45; Ta -4.10 1.62 6.72; Si 2.90 0.49 -7.48; Ta -2.20 3.83 6.75; Ta 4.47 -0.01 6.73; N 0.05 0.01 8.14; Ta -6.97 2.18 3.84; Si 0.98 3.80 -7.42; Si -2.76 -2.77 -7.47; Ni -0.88 -1.63 -8.24; Ni 1.02 1.60 -8.24; N 0.97 -2.76 8.03; N -1.89 -2.19 8.13; N 2.90 -0.56 8.13; N -2.82 0.53 8.18; N 1.92 2.21 8.18; N -0.93 2.74 8.24; Si -4.73 0.55 -7.47; Ni -2.83 1.62 -8.24; Ni 2.94 -1.72 -8.24; Si -6.63 1.63 -5.89; Ta -6.01 -0.57 6.73; Si 1.04 -0.60 -9.04; Si 6.75 -1.69 -5.90; Si 4.84 -2.79 -7.41; Si -0.90 2.72 -8.93; Si -2.81 -0.58 -9.00; N -3.79 3.25 8.14; Ni -4.70 -1.67 -8.17; N -4.74 -1.66 8.21; Ta -0.23 -1.67 9.50; Ta 1.66 0.57 9.60; Si 2.92 2.71 -9.00; Ta -1.17 1.05 9.72; Si -0.90 -3.83 -9.04; Ta -6.97 2.18 6.69; Ta 7.30 -0.56 6.72; N -5.70 1.07 8.13; N 5.72 -1.12 8.18; Ta 2.52 -2.26 9.50; Si 4.81 -0.56 -9.00; Ta -3.11 -1.15 9.68; Ta 0.65 3.37 9.72; Ta 0.63 -4.34 9.50; Ta -4.10 1.57 9.60; Si -4.75 2.70 -9.04; Ta 4.41 -0.03 9.68; Ta -2.27 3.79 9.72; Ni -6.66 1.61 -8.24; Si 1.01 1.61 -10.56; Si -0.90 -1.65 -10.58; Ni 6.72 -1.66 -8.24; Si -2.85 1.62 -10.56; Si 2.91 -1.69 -10.58; Ta -6.00 -0.50 9.68; Ni 1.03 -0.60 -11.39; Ni -0.91 2.73 -11.18; Si -4.72 -1.67 -10.51; Ni -2.85 -0.59 -11.33; Si 0.80 1.68 11.77; N 8.56 -1.64 8.14; Si -1.08 -1.52 11.79; Ni 2.93 2.71 -11.33; Si -0.92 0.55 -12.00; Ni -0.91 -3.81 -11.39; Ta 7.26 -0.53 9.60; Si -2.71 1.77 11.77; Si 3.08 -1.60 11.79; Ni 4.79 -0.53 -11.32; Ni 0.97 -2.76 12.14; Si 2.89 0.53 -12.19; Si -6.65 1.63 -10.58; Si 6.71 -1.64 -10.56; Si 0.97 3.81 -12.00; Ni -4.77 2.71 -11.39; Si 0.98 -2.77 -12.33; Ni 2.88 0.58 12.43; Si -4.74 -1.66 11.75; Ni -0.98 0.58 12.74; Si -2.83 -2.76 -12.19; Ni -2.87 -2.78 12.43; Si -4.73 0.53 -12.19; Si 4.81 -2.77 -12.00; Si 0.99 -0.58 13.18; Ni -4.70 0.52 12.43; Ni 0.96 3.77 12.74; Si -2.86 -0.56 13.31; Si -6.69 1.44 11.79; Si 6.74 -1.83 11.77; Si -0.92 -3.84 13.18; Si -0.93 2.74 13.48; Si 2.89 2.71 13.31; Ni 4.85 -2.73 12.74; Si 4.80 -0.54 13.31; Si -4.76 2.73 13.18"}, "run_times": ["relaxations with the learned potential PET-MAD, which propose the guest's sites, 3 runs (96 to 189 atoms): 206 to 483 s each on 16 vCPUs (AMD EPYC).", "r²SCAN relaxation, 15 runs (96 to 190 atoms): 94 to 780 s each on 8 vCPUs (AMD EPYC, Intel Xeon).", "r²SCAN single point, with a search for lower electronic states, in the DFT code, 3 runs (96 to 97 atoms): 389 to 502 s each on 8 vCPUs (AMD EPYC).", "PBEsol stresses of the perfect crystal, for its lattice, in the DFT code (3 atoms): 6 s on 16 vCPUs (AMD EPYC).", "PBEsol single point, with a search for lower electronic states, in the DFT code, 2 runs (96 to 97 atoms): 231 to 288 s each on 8 vCPUs (AMD EPYC).", "RPBE stresses of the perfect crystal, for its lattice, in the DFT code (3 atoms): 6 s on 16 vCPUs (AMD EPYC).", "RPBE single point, with a search for lower electronic states, in the DFT code, 2 runs (96 to 97 atoms): 248 to 277 s each on 8 vCPUs (AMD EPYC).", "r²SCAN single point, with a search for lower electronic states, in the DFT code, 7 runs (189 to 190 atoms): 1,215 to 1,671 s each on 16 vCPUs (AMD EPYC, Intel Xeon).", "PBEsol single point, with a search for lower electronic states, in the DFT code, 5 runs (189 to 190 atoms): 30 to 49 s each on one H200.", "PBEsol single point, with a search for lower electronic states, in the DFT code (189 atoms): 946 s on 16 vCPUs (AMD EPYC).", "RPBE single point, with a search for lower electronic states, in the DFT code, 5 runs (189 to 190 atoms): 31 to 58 s each on one H200.", "RPBE single point, with a search for lower electronic states, in the DFT code (189 atoms): 901 s on 16 vCPUs (AMD EPYC).", "r²SCAN relaxation (189 atoms): 541 s on 16 vCPUs (AMD EPYC).", "r²SCAN relaxation, 5 runs (189 to 190 atoms): 14 to 27 s each on one H200.", "r²SCAN single point, with a search for lower electronic states, in the DFT code, 4 runs (189 to 190 atoms): 239 to 340 s each on one H200."]}